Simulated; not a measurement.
{"formula": "Rb2La2PaS6", "space_group": "C2/m", "property": "electric field gradients and quadrupole couplings", "method": {"name": "r²SCAN+rVV10", "program": "dft", "known_error": "In our tests on 74 crystals, none a known magnet or with a U, 83 quadrupole couplings lay typically 10% from the measured ones, but small ones can be far off, and in four salts with nearly degenerate d orbitals Fe's Mössbauer splittings were mostly 1.6 to 3 times too large."}, "notes": ["The gradients are for atoms at rest. Vzz is the tensor's principal value of largest size. A coupling is the size of eQVzz/h, for the isotope's tabulated quadrupole moment Q (Stone, IAEA, INDC(NDS)-0833, 2021). A site's number counts its element's sites in the structure's order.", "Spin–orbit coupling is left out, which can move the gradients at and beside Pa. In our tests it moved some heavy elements' by next to nothing, and Bi's in Bi₂Se₃ by over half.", "The gradients are those of the magnetic state, whose order, uneven filling of the orbitals or slight distortion can give a site a gradient or an asymmetry that the structure's symmetry forbids. Where it makes a site's atoms differ, the largest is given. An NQR line leaves out the hyperfine field of that order, which would split it.", "The remaining notes are on the crystal's structure and ground state.", "Few compounds of Pa have been made, so a missing competing phase is likelier than usual.", "A partly filled 5f shell has several states in r²SCAN, and a calculation can end in one that is up to 0.1 eV per atom above the lowest, with another gap and another ranking of the magnetic orders.", "r²SCAN puts the filled 5f levels of protactinium too high and the empty ones too low, so the real gap may be much wider than r²SCAN's.", "With spin–orbit coupling a gap in r²SCAN+rVV10 is usually too narrow, so it needn't be nearer the real one than the gap without.", "r²SCAN+rVV10 can choose the wrong magnetic order, or give one to a crystal that really has none."], "caution": "The crystal's structure or ground state is in some doubt; see the notes after the results.", "structure": {"cell": {"a": 7.33, "b": 12.583, "c": 8.069, "beta": 107.76}, "sites": [["Rb", "4g", 0, 0.17, 0], ["La", "4h", 0, 0.3345, 0.5], ["Pa", "2c", 0, 0, 0.5], ["S", "4i", 0.2489, 0, 0.3069], ["S", "8j", 0.2228, 0.1606, 0.6924]], "relaxed_in": "r²SCAN+rVV10", "starting_structure": "a calculated one from the Alexandria database"}, "values": {"sites": {"Rb": {"Vzz_1e21_V_per_m2": -4.2, "asymmetry": 0.14, "isotope": "87Rb", "quadrupole_coupling_size_MHz": 13.6, "highest_NQR_line_MHz": 6.8}, "La": {"Vzz_1e21_V_per_m2": 8.1, "asymmetry": 0.03, "Vzz_axis": "at 62° to its shortest bond (to S)", "isotope": "139La", "quadrupole_coupling_size_MHz": 40.3, "highest_NQR_line_MHz": 8.64}, "Pa": {"Vzz_1e21_V_per_m2": null}, "S1": {"Vzz_1e21_V_per_m2": -0.85, "asymmetry": 0.58, "isotope": "33S", "quadrupole_coupling_size_MHz": 1.43, "highest_NQR_line_MHz": 0.756}, "S2": {"Vzz_1e21_V_per_m2": 0.49, "asymmetry": 0.74, "isotope": "33S", "quadrupole_coupling_size_MHz": 0.821, "highest_NQR_line_MHz": 0.446}}}, "ground_state": {"method": "r²SCAN+rVV10", "program": "dft", "energy_above_hull_meV_per_atom": 42, "magnetic_order": "ferromagnetic", "kind_of_order_is_decided_in_this_method": false}, "notes_on_the_results": {"notes": ["In 10²¹ V/m², Vzz comes out as +14.0 (asymmetry 0.27) at Pa. That isn't given as a value, since the f shell may be partly filled, and this calculation can't be relied on for which of its orbitals are filled.", "The remaining notes are on the crystal's structure and ground state.", "The ground state's moments on protactinium are the spins alone, without the orbital moments that spin–orbit coupling brings. The real moments on protactinium, and their order, may be quite different, or they may vanish.", "The magnetic order is undecided, since the lowest states are too close to rank with confidence."]}, "run_times": {"this_property": ["r²SCAN+rVV10 single point with electric field gradients (11 atoms, 108 k-points, spin-polarised): 18 s on 16 vCPUs (AMD EPYC)."]}}